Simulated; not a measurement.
{"formula": "La2AuGa7", "space_group": "P-4m2", "property": "orbital make-up of the electronic states", "method": {"name": "r²SCAN, with Löwdin's projections of the states", "program": "our DFT code", "known_error": "In our tests on 61 crystals, our DFT code and VASP agreed within 0.05 eV on a centre and 1 point on a share nine times in ten, but another choice of orbitals often changes a share by 10 to 60% of itself, and typically moves a centre by 0.1 eV, or by 0.3 for an early metal's d and 0.7 for a metal's p."}, "notes": ["Our DFT code projects the states on free atoms' orbitals, made orthogonal by Löwdin's method, and our own script averages over energy, so counts and shares are approximate.", "A shell's centre is the mean energy of the middle 80% of its filled states, over all its element's atoms, and its marks are the means around their 10% and 90% points. Its count includes its share of the bonds, so a formally empty shell has one too.", "Energies are from the Fermi level, and states are counted down to −12 eV, or −17 for La 5d, Ga 4s and Ga 4p. A shell may have gaps between its marks, so its centre is a mean and needn't be a level. Weight in a distant band can pull a mark far out, and the centre too.", "Densities of states are of both spins, and are converged to about 5%, except beside narrow peaks and in dips. Those at the Fermi level are averaged over about 0.1 eV, so beside a steep edge they take in its tail.", "The rest of the states lies in shells that aren't named, such as most elements' outer s, or in no orbital, as between the atoms. Most metals' empty p shells aren't projected on, so their neighbours' counts and shares take in part of that weight.", "The d shell of La is wide enough to take in part of the neighbours' states, so its weight in the filled states and at the Fermi level can be too high.", "The f shell of La is empty in the free atom, so its count is mixed in from other states, and its weight in the filled states and at the Fermi level depends much on the projection.", "These states are calculated without spin–orbit coupling, which would split Au 5d."], "structure": {"cell": {"a": 4.405, "c": 10.485}, "sites": [["La", "2g", 0, 0.5, 0.2482], ["Au", "1a", 0, 0, 0], ["Ga", "1b", 0.5, 0.5, 0], ["Ga", "1c", 0.5, 0.5, 0.5], ["Ga", "1d", 0, 0, 0.5], ["Ga", "2g", 0, 0.5, 0.6319], ["Ga", "2g", 0, 0.5, 0.8678]], "relaxed_in": "r²SCAN", "starting_structure": "a calculated one from the Alexandria database"}, "values": {"filled_shells": {"La 5d": {"electrons_per_atom": 2.1, "centre_eV": -2.78, "lower_mark_eV": -7.7, "upper_mark_eV": -0.6}, "La 4f": {"electrons_per_atom": 0.2, "centre_eV": -1.68, "lower_mark_eV": -5.2, "upper_mark_eV": -0.3}, "Au 5d": {"electrons_per_atom": 9.5, "centre_eV": -5.33, "lower_mark_eV": -6.5, "upper_mark_eV": -3.7}, "Ga 4s": {"electrons_per_atom": 1.0, "centre_eV": -7.06, "lower_mark_eV": -10.1, "upper_mark_eV": -2.5}, "Ga 4p": {"electrons_per_atom": 2.1, "centre_eV": -3.73, "lower_mark_eV": -8.4, "upper_mark_eV": -1.0}}, "states_at_the_fermi_level_per_eV_per_atom": 0.17, "mean_states_per_eV_per_atom_in_ranges_from_the_fermi_level": {"−1.5 to 0 eV": 0.34, "−0.3 to 0 eV": 0.2, "0 to 0.3 eV": 0.28, "0 to 1.5 eV": 0.6}, "shares_at_the_fermi_level_percent": {"Ga 4p": 45, "La 5d": 29, "La 4f": 10, "Ga 4s": 8, "Au 5d": 2, "the rest": 6}, "states_at_the_fermi_level_per_eV_per_atom_of_its_element": {"La 5d": 0.24, "La 4f": 0.085, "Au 5d": 0.03, "Ga 4s": 0.02, "Ga 4p": 0.11}}, "ground_state": {"method": "r²SCAN", "program": "our DFT code", "energy_above_hull_meV_per_atom": 17, "magnetic_order": "none"}, "notes_on_the_results": {"notes": ["Within 1.5 eV of the Fermi level the density of states, per eV and atom and averaged over about 0.1 eV, is highest (1.34) at the upper end of that range. Within 1.5 eV of the Fermi level it is lowest (0.12) at −0.05 eV.", "The remaining notes are on the crystal's structure and ground state.", "The crystal lies 17 meV per atom above another structure of this formula, one from the Materials Project in space group P4mm."]}, "run_times": {"this_property": ["Our DFT code, r²SCAN single point with density of states (10 atoms, 256 k-points, 1,575-point k-mesh for the density of states): 32 s on 16 vCPUs (AMD EPYC)."]}}